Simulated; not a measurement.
{"material": "amorphous Ga₅₀Zn₂₇In₂₃ oxide", "nominal_atomic_percent": {"Ga": 21.14, "In": 9.73, "O": 57.72, "Zn": 11.42}, "how_its_cells_were_made": "The learned potential PET-MAD-S 1.6 cooled 6 melts of about 101 atoms (starting temperature 3300 to 3600 K) at 72 to 80 K/ps, with its pressure corrected to DFT's, to 45% of their starting temperature, and then to 300 K in a few ps. VASP, in r²SCAN+rVV10 without spin, then relaxed each glass's atoms and volume at 0 K. Springs kept the hot anions from pairing. So fast a quench leaves more disorder than a real glass has, and the composition may really crystallise or unmix.", "cell": "Number 6 of 6. One cell's values scatter about the glass's.", "atoms_in_the_cell": {"Ga": 22, "In": 10, "O": 59, "Zn": 11}, "structure": {"method": "A learned potential's quench, last relaxed in r²SCAN+rVV10 by our DFT code.", "cubic_cell_side_angstrom": 10.745, "positions_angstrom": {"Ga": [[5.47, 3.66, 2.67], [4.37, 6.36, 3.95], [5.31, 9.94, 10.31], [4.1, 3.54, 5.7], [7.53, 5.09, 4.38], [2.67, 0.41, 6.35], [6.85, 2.09, 0.04], [1.94, 2.04, 8.78], [2.37, 4.65, 1.96], [0.8, 2.57, 5.53], [5.33, 9.34, 2.97], [7.56, 9.57, 5.0], [9.48, 4.89, 6.81], [5.25, 0.97, 4.96], [4.2, 6.27, 7.38], [10.23, 4.6, 3.24], [10.01, 8.36, 9.79], [8.26, 2.26, 2.9], [1.48, 5.48, 5.8], [9.0, 5.5, 10.15], [3.64, 7.85, 0.6], [4.84, 1.69, 8.39]], "In": [[1.19, 7.51, 2.78], [10.48, 10.39, 3.68], [8.33, 7.63, 1.92], [0.7, 2.35, 1.21], [9.64, 2.17, 8.87], [6.72, 4.39, 7.85], [10.28, 9.93, 7.12], [1.03, 5.25, 9.3], [2.72, 8.46, 5.31], [1.6, 10.19, 0.4]], "O": [[3.15, 6.21, 2.61], [5.85, 5.3, 3.57], [1.89, 8.18, 0.97], [8.48, 1.39, 10.49], [9.76, 3.14, 2.25], [5.12, 8.82, 1.25], [2.15, 1.38, 4.95], [0.36, 5.56, 7.33], [8.41, 5.62, 8.37], [3.51, 9.4, 10.09], [10.01, 3.98, 9.89], [0.71, 1.52, 10.02], [2.97, 5.4, 8.46], [9.0, 8.97, 0.43], [5.9, 6.36, 8.23], [3.32, 6.26, 5.56], [7.73, 3.26, 4.39], [4.2, 3.8, 1.37], [2.31, 3.84, 5.79], [6.89, 2.91, 1.74], [3.67, 8.1, 7.35], [9.98, 8.29, 2.98], [8.53, 3.31, 7.17], [4.47, 6.39, 10.71], [0.12, 0.28, 1.67], [1.92, 4.24, 0.17], [8.87, 0.56, 7.72], [2.95, 0.62, 8.14], [4.47, 8.15, 4.1], [0.67, 5.55, 2.28], [8.49, 0.47, 2.88], [1.8, 3.12, 2.85], [7.01, 0.57, 5.31], [4.66, 2.75, 4.09], [9.38, 9.28, 5.31], [1.68, 9.4, 3.72], [7.7, 6.22, 0.45], [9.11, 8.49, 8.17], [0.68, 9.47, 9.32], [10.58, 4.25, 5.09], [1.5, 9.68, 6.64], [0.86, 7.0, 4.96], [10.21, 1.29, 5.13], [4.76, 2.04, 6.56], [0.67, 2.43, 7.49], [10.48, 6.64, 10.19], [7.08, 8.73, 3.39], [5.25, 4.77, 6.41], [4.83, 0.32, 3.27], [6.22, 2.9, 9.2], [8.78, 5.84, 3.24], [8.32, 6.05, 5.8], [6.87, 8.8, 6.55], [2.6, 1.03, 1.3], [5.65, 0.06, 8.48], [5.49, 0.89, 0.3], [3.59, 2.73, 9.38], [6.6, 8.81, 9.67], [4.17, 10.29, 5.75]], "Zn": [[8.44, 1.79, 5.87], [3.79, 4.68, 10.15], [2.46, 9.19, 8.46], [3.96, 2.04, 0.54], [7.57, 9.98, 8.42], [5.16, 9.37, 7.19], [9.67, 7.35, 4.75], [9.0, 0.02, 1.04], [6.21, 6.98, 10.12], [7.63, 7.27, 7.47], [3.0, 1.4, 3.19]]}}, "density": {"method": "The volume that VASP's r²SCAN+rVV10 gave after the learned potential's quench.", "known_error": "It was 4% from the measured density (root mean square) in 45 oxide glasses and dense films.", "g_per_cm3": 5.82}, "thermal_conductivity": {"method": "Calculated by the harmonic theory of Allen and Feldman, in r²SCAN+rVV10 without spin, by our plane-wave PAW DFT code. That relaxed the cell's atoms again at its volume, to 0.003 eV/Å, and found its force constants by perturbation theory, at 500 eV and Γ. They were interpolated to 4×4×4 wavevectors, with the long-ranged forces of the Born charges. A mode's diffusivity sums its couplings to the others by the heat flux, and we gave that sum's delta function a Gaussian's standard deviation of 0.98 meV, which is four spacings of the lower half of the modes. The modes have Bose–Einstein statistics, and the structure is frozen at every temperature. Anharmonicity, the long free paths of sound waves, any electrons' heat and a film's interfaces are left out.", "known_error": "It usually reads low, and it failed its check on films. For about 55 bulk oxide glasses at room temperature, it gave a median 0.8 of the measured value, and 0.65 to 1.1 for eight in ten. About a quarter of those were measured as diffusivities, which we multiplied by our own heat capacities. For 19 oxide and nitride films the median was 0.8 too, but that range was 0.5 to 1.6, and it predicted the changes between one laboratory's films no better than assuming none. In–Zn and In–Ga–Zn oxides read 0.45 to 0.75, and no oxide of Hf or Zr could be checked. Other temperatures are nearly unchecked, and the cold values can be much lower still, as Si₃N₄'s was at 100 K.", "at_300_k_w_per_m_k": 0.819, "along_x_y_and_z_at_300_k_w_per_m_k": [0.861, 0.812, 0.786], "by_temperature_w_per_m_k": {"100 K": 0.469, "150 K": 0.614, "200 K": 0.71, "250 K": 0.774, "300 K": 0.819, "400 K": 0.874, "500 K": 0.904, "600 K": 0.922}}, "dielectric_response": {"method": "Perturbation theory in r²SCAN+rVV10 by our DFT code, on a shifted 2×2×2 mesh, with the ions' part from the harmonic modes at Γ. One soft mode can dominate that part in a cell.", "known_error": "These weren't themselves checked against measurements. In 356 oxide cells both constants were a median 2% above those of a method in VASP, whose static constant erred by about 25% against measured oxides. That one was 1.6 to 1.8 times too high for five of nine films with much La or Zr, and only 0.4 to 0.6 of the four highest measured constants, those of Nb₂O₅, SrTa₂O₆, LaLuO₃ and a bismuth borate.", "electronic_dielectric_constant": 4.0, "static_dielectric_constant": 13.9, "mean_born_charges_e": {"Ga": 2.89, "In": 3.26, "O": -2.03, "Zn": 2.17}}, "run_times": ["r²SCAN+rVV10 relaxation, perturbation theory with a field and Allen–Feldman sums in our DFT code (102 atoms): 709 s on 16 vCPUs (AMD EPYC)."]}